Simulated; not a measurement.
{"formula": "Cd2SnGeP4", "space_group": "I-4", "property": "Seebeck coefficient against doping and temperature", "of": {"carriers": "electrons"}, "method": {"name": "Boltzmann equation at a constant relaxation time, on HSE06's bands with spin–orbit coupling, as our own script fitted them to its levels and r²SCAN's", "program": "The DFT code and BoltzTraP2 26.3.1"}, "notes": ["BoltzTraP2 interpolated the bands from 278 k-points that symmetry leaves distinct, and misses further points near the edges by about 2 meV.", "Each mass is that of one parabolic band with as many electrons and the same conductivity or Seebeck coefficient.", "The values without an axis are for grains of all orientations side by side.", "While one sign of carrier conducts, the coefficient depends on how the relaxation time changes with energy, and not on its length. The second set of values has scattering in proportion to the density of states, which in doped crystals missed measurements by more, nearly always falling short, and sometimes had the wrong sign.", "Doping only moves the Fermi level in the static crystal's bands, which is crude at 10²¹ per cm³. Phonon drag and polarons are left out, and whether the crystal can be so doped or so heated isn't calculated."], "caution": "Some of these results are doubtful; see the notes after them.", "values": {"net_doping_per_cm3": [1e+18, 1e+19, 1e+20, 1e+21], "seebeck_coefficient_microvolt_per_K": {"300 K": [-208, -69, -32, null], "600 K": [-298, -128, -76, null], "900 K": [-366, -190, -126, null]}, "seebeck_coefficient_with_scattering_by_density_of_states_microvolt_per_K": {"300 K": [-158, -34, 41, null], "600 K": [-239, -74, 33, null], "900 K": [-292, -112, 15, null]}, "seebeck_coefficient_by_axis_microvolt_per_K": {"a": {"300 K": [-208, -69, -34, null], "600 K": [-299, -129, -80, null], "900 K": [-368, -192, -132, null]}, "c": {"300 K": [-208, -68, -30, null], "600 K": [-297, -128, -69, null], "900 K": [-364, -186, -114, null]}}, "conductivity_over_relaxation_time_1e18_per_ohm_m_s": {"300 K": [0.25, 2.2, 12, null], "600 K": [0.23, 2.0, 12, null], "900 K": [0.2, 1.8, 11, null]}, "conductivity_over_relaxation_time_by_axis_1e18_per_ohm_m_s": {"a": {"300 K": [0.25, 2.1, 12, null], "600 K": [0.22, 2.0, 12, null], "900 K": [0.2, 1.8, 11, null]}, "c": {"300 K": [0.26, 2.2, 12, null], "600 K": [0.23, 2.1, 12, null], "900 K": [0.2, 1.8, 10, null]}}, "undoped_seebeck_coefficient_microvolt_per_K": {"900 K": -481}, "undoped_seebeck_coefficient_with_scattering_by_density_of_states_microvolt_per_K": {"900 K": -794}, "undoped_seebeck_coefficient_by_axis_microvolt_per_K": {"a": {"900 K": -488}, "c": {"900 K": -468}}, "undoped_conductivity_over_relaxation_time_1e18_per_ohm_m_s": {"900 K": 0.00058}, "undoped_conductivity_over_relaxation_time_by_axis_1e18_per_ohm_m_s": {"a": {"900 K": 0.00057}, "c": {"900 K": 0.0006}}, "undoped_carriers_of_each_sign_per_cm3": {"900 K": 2300000000000000.0}, "fermi_level_above_the_conduction_band_bottom_eV": {"300 K": [0.01, 0.15, 0.49, null], "600 K": [-0.04, 0.13, 0.45, null], "900 K": [-0.13, 0.08, 0.39, null]}, "conductivity_mass_in_electron_masses": {"300 K": [0.11, 0.13, 0.23, null], "600 K": [0.12, 0.14, 0.24, null], "900 K": [0.14, 0.16, 0.26, null]}, "seebeck_mass_in_electron_masses": {"300 K": [0.1, 0.11, 0.23, null], "600 K": [0.11, 0.11, 0.28, null], "900 K": [0.12, 0.14, 0.35, null]}, "highest_power_factor_over_relaxation_time_1e10_W_per_m_K2_s": {"300 K": 1.6, "600 K": 11, "900 K": 34}, "doping_at_that_power_factor_per_cm3": {"300 K": 1e+20, "600 K": 1e+20, "900 K": 2e+20}, "seebeck_coefficient_at_that_power_factor_microvolt_per_K": {"300 K": -35, "600 K": -86, "900 K": -135}, "with_a_coefficient_of_at_least_100_microvolt_per_K": {"highest_power_factor_over_relaxation_time_1e10_W_per_m_K2_s": {"300 K": 1.2, "600 K": 3.4}, "doping_at_that_power_factor_per_cm3": {"300 K": 3e+18, "600 K": 9e+18}, "seebeck_coefficient_at_that_power_factor_microvolt_per_K": {"300 K": -135, "600 K": -133}}, "gap_of_these_bands_eV": 1.44}, "structure": {"cell": {"a": 5.845, "c": 11.227}, "sites": [["Cd", "2a", 0, 0, 0], ["Cd", "2c", 0, 0.5, 0.25], ["Sn", "2b", 0, 0, 0.5], ["Ge", "2d", 0, 0.5, 0.75], ["P", "8g", 0.2293, 0.2649, 0.6309]], "relaxed_in": "r²SCAN", "starting_structure": "a calculated one from the Open Quantum Materials Database"}, "ground_state": {"method": "r²SCAN", "program": "dft", "energy_above_hull_meV_per_atom": 4, "magnetic_order": "none"}, "notes_on_the_results": {"notes": ["The bands are r²SCAN's, corrected by a fit to HSE06's own levels at 53 k-points. Near the edges the fit misses a point that is left out of it by about 3 meV, on average.", "The bands have a gap of 1.44 eV, against a gap of 1.01 eV in r²SCAN with spin–orbit coupling.", "Within 0.3 eV of their bottom, the conduction bands have minima at Γ (one valley).", "The undoped values hang on the gap, and the coefficient above all on the assumption that electrons and holes have the same relaxation time. At 900 K they hold only for a perfect crystal, since a real one's defects can outnumber so few carriers. At 900 K the coefficient can be tens of μV/K off, since the sums count no state over 18 kT from the Fermi level. At 300 and 600 K the gap is too wide for the sums to give them.", "A null Seebeck coefficient at one doping is where the Fermi level would lie over 0.5 eV beyond the gap, which wasn't calculated.", "The highest power factor is sought among the dopings of 10¹⁷ to 10²¹ per cm³ that give the coefficient the carriers' own sign, and leave the Fermi level within 0.5 eV of the gap. At 300, 600 and 900 K it is still rising at one of those limits. At 300 and 600 K its coefficient is under 100 μV/K in size, so the carriers' own conduction of heat would leave a poor thermoelectric.", "The remaining notes are on the crystal's structure and ground state.", "At its size, the gap in r²SCAN is typically 20 to 40% too narrow, by our tests, and can be under half the real one."], "on_the_method": {"known_error": "In our only tests with gaps over 1 eV in r²SCAN, on three oxides and TiCoSb, whose gaps reach 2.2 eV, it fell short of all 14 measured coefficients, typically by a third."}}, "run_times": {"this_property": ["r²SCAN+SOC single point with band energies, 5 runs (8 atoms, 4×4×4 k-mesh): from 9 s (bands at 13 k-points) to 35 s (bands at 139 k-points) on 16 vCPUs (AMD EPYC), summing to 1.8 min.", "r²SCAN+SOC single point with band energies (8 atoms, 4×4×4 k-mesh, bands at 5 k-points): 24 s on 4 vCPUs (AMD EPYC).", "Gaussian-process model of a hybrid's correction to the bands, 3 runs: 2 s each on 4 vCPUs (AMD EPYC), summing to 6 s.", "HSE06+SOC single point with band energies, 2 runs (8 atoms, 16 k-points, light settings): 2.3 min (bands at 20 k-points) and 3.2 min (bands at 28 k-points) on 16 vCPUs (AMD EPYC).", "BoltzTraP2, band interpolation and Boltzmann transport (8 atoms, 16 bands, 278 irreducible k-points): 14 s on 4 vCPUs (AMD EPYC).", "BoltzTraP2, band interpolation and search for valleys (8 atoms, 16 bands, 278 irreducible k-points): 11 s on 4 vCPUs (AMD EPYC).", "Together these used 2.0 vCPU-hours."]}}